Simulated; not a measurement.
{"formula": "Ca2Fe2O5", "space_group": "Pnma", "property": "magnetic ground state among collinear orders", "method": {"name": "r²SCAN+U (U = 2.5 eV on Fe)", "program": "dft", "known_error": "On oxides and halides with a U in our tests, it told rightly whether a magnet has a net moment or is an antiferromagnet in 158 of 184, missed measured ordered moments by 0.3 μB on average, and gave an order to 10 of 11 that really have none. Its competing phases and elements may have used one too. Put on one zero, their energies agreed within 0.13 meV per atom in nine of ten, but about one magnetic run in fifty ended in another state."}, "notes": ["The moments are spins alone, and a site's is that within a sphere whose radius is about 0.4 of its atom's shortest bond.", "A label such as Fe1 counts that element's sites, in the structure's order.", "In our tests on oxides, the gap in r²SCAN with a U missed measured ones by 0.5 eV on average, and was about as often too wide as too narrow."], "caution": "Some of these results are doubtful; see the notes after them.", "values": {"magnetic_order": "antiferromagnetic", "kind_of_order_is_decided_in_this_method": true, "net_moment_μB_per_formula_unit": 0.0, "site_moments_μB": {"Fe1": [3.89, -3.89], "Fe2": [3.68, -3.68], "O2": [0.11, -0.11]}, "list_of_orders": [{"order": "the ground state's order (spins opposed in all of the Fe2–Fe2 pairs at 3.45 Å, all of the Fe1–Fe2 pairs at 3.71 Å, all of the Fe1–Fe1 pairs at 3.92 Å and none of the Fe2–Fe2 pairs at 7.42 Å)", "energy_meV_per_magnetic_atom": -225}, {"order": "spins opposed in all of the Fe2–Fe2 pairs at 3.45 Å, half of the Fe1–Fe2 pairs at 3.71 Å, all of the Fe1–Fe1 pairs at 3.92 Å and all of the Fe2–Fe2 pairs at 7.42 Å", "energy_meV_per_magnetic_atom": -188}, {"order": "spins opposed in all of the Fe2–Fe2 pairs at 3.45 Å, half of the Fe1–Fe2 pairs at 3.71 Å, all of the Fe1–Fe1 pairs at 3.92 Å and none of the Fe2–Fe2 pairs at 7.42 Å", "energy_meV_per_magnetic_atom": -188}, {"order": "parallel spins", "energy_meV_per_magnetic_atom": 0}]}, "structure": {"cell": {"a": 5.449, "b": 14.69, "c": 5.594}, "sites": [["Ca", "8d", 0.0282, 0.1083, 0.4785], ["Fe", "4a", 0, 0, 0], ["Fe", "4c", 0.054, 0.25, 0.9361], ["O", "4c", 0.4002, 0.25, 0.8723], ["O", "8d", 0.0299, 0.6406, 0.9229], ["O", "8d", 0.2285, 0.5179, 0.2714]], "relaxed_in": "r²SCAN+U (U = 2.5 eV on Fe)", "starting_structure": "a measured one from the Crystallography Open Database"}, "measured": ["The measured magnetic order is antiferromagnetic, in a G-type pattern (quoted by Hung et al., Scientific Reports, 2020).", "A real order can be non-collinear, or repeat over a longer distance than any of the few arrangements that are calculated."], "ground_state": {"method": "r²SCAN+U", "program": "dft", "energy_above_hull_meV_per_atom": 0}, "notes_on_the_results": {"notes": ["By their coarse meshes of k-points, the list's energies can be several meV off.", "Spins are opposed in all of the Fe2–Fe2 pairs at 3.43 Å and in all of the Fe1–Fe2 pairs at 3.70 Å. The spins form alternating (120) layers, 2.2 Å apart. The pairs that O bridges at over 140° are Fe–O–Fe at 3.90 Å (162°), all opposed.", "This is the lowest state found from 38 collinear starts. The list's distances and energies, per Fe, are from rougher runs with fewer k-points, on the structure relaxed from parallel spins. With the two compared states relaxed and with the full k-points, this state lies 234 meV per Fe below parallel spins. The list leaves out further states, from −181 up."]}}